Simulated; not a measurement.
{"material": "amorphous SiO₂/largely crystalline HfO₂ with an oxide layer of 50% La and 50% Nb, at 10.9×10¹⁴ cations/cm²", "family": "thinner and thicker dipole layers between amorphous silica and largely crystalline hafnia", "design": {"dopant": "La", "codopant": "Nb", "share": 50, "cations": 12}, "added_cations_1e14_per_cm2": {"La": 5.44, "Nb": 5.44}, "method": "Learned potentials made this structure. NEP89 quenched the two films, and PET-MAD relaxed them, and then, with every mass set to 25 u, melted the middle of the stack at 5000 K, held it at 3200 K for 4.5 ps, cooled it to 1400 K in 9 ps and then to 100 K, and relaxed it. r²SCAN at 500 eV (PAW, Γ point, dipole correction) then relaxed it for up to 12 steps, towards 0.12 eV/Å. Atoms tagged 0 stayed where the potentials put them, and those tagged 2 moved as one body. The undoped stacks' and crystalline oxides' values were calculated beforehand in the DFT code, with the same PAW files. A threshold shift is the vacuum step of a blank, which is the same stack with a layer of HfO₂, less this stack's. The blank's layer has as many cations as this one. What HSE06 adds to the blank is taken from a blank with eight. No cell was tested for whether bonds still join the silica to the hafnia.", "check_against_measurements": "At this dose the method failed its check. With La, Al and Y, mean shifts from the blank were 0.37 V off, where predicting no shift gives 0.29, though the three came out in the measured order. From the stack with no layer, which wasn't the check's zero, they were 0.20 V off. The measured values were interpolated or scaled from other doses, and the other elements and quantities are unchecked at this one. Measured with La alone, in other stacks: −55 mV for each 10¹⁴/cm² (Suarez-Segovia et al., IEEE Electron Device Letters), and −0.35 V from a cap of unknown dose (Sato et al., VLSI Symposium 2008). No measured shift was compared for Nb.", "limits": "There is no silicon channel, gate metal or fixed charge, and the layer was put at the interface by hand. The potentials have no explicit long-range electrostatics. PET-MAD's energies favour large dipoles more than r²SCAN's do, so it probably exaggerates differences between layers. The slab's free faces can set its gap. The melt's height is fixed by an assumed volume for each oxide, which the added thickness mostly repeats.", "note": "This is one small glass. Its step scatters from glass to glass by 0.6 to 1.2 V, depending on the layer, so only the mean of many is a prediction. A state's shares are as the DFT code divides it among the atoms, and another division would give other shares.", "zero_of_the_shifts": "The blank only adds HfO₂ to HfO₂, which should shift nothing, yet its vacuum step lies 0.41 ± 0.05 V from that of the stack with no layer, for an unknown cause. So the zero of these shifts is unsure by about that much, and those from the blank were mostly more negative than the measured ones.", "threshold_shift_of_all_cells_V": {"mean": -0.447, "standard_error": 0.075, "cells": 128, "mean_from_the_stack_with_no_layer": -0.037}, "r2SCAN": {"vacuum_step_hafnia_less_silica_eV": -1.51, "slab_gap_eV": 3.703, "highest_filled_state_shares": {"O": 0.83, "Si": 0.0, "Hf": 0.01, "La": 0.16, "Nb": 0.01}, "lowest_empty_state_shares": {"O": 0.31, "Si": 0.01, "Hf": 0.01, "La": 0.02, "Nb": 0.65}, "threshold_shift_V": -0.233, "largest_force_left_eV_per_angstrom": 0.105, "dopants": {"La": {"effective_coordination_number": 5.11, "oxygen_bond_angstrom": 2.405, "share_of_its_oxygens_on_Si": 0.41, "share_of_its_oxygens_on_Hf": 0.47}, "Nb": {"effective_coordination_number": 4.59, "oxygen_bond_angstrom": 1.908, "share_of_its_oxygens_on_Si": 0.19, "share_of_its_oxygens_on_Hf": 0.54}}, "Si_O_Si_bridges": 39, "oxygens_on_one_Si": 18, "O_O_bonds": 0}, "structure_from_the_learned_potentials": {"cell_angstrom": [10.5, 10.5, 31.0], "elements": "O O O O Si O O Si Si Si O O Si O O O O Si Si O O O O O Si Si O Si O O O O O Si Si Si O Si Si Si Si O O O O O O Si O O O O O O O O O O Si Si Si O O Si O O Si O O O Si O O O O O Hf O O Hf O O O O Hf O O O O O O O Hf O Hf O Hf O O Hf O O Hf Hf Hf Hf O Hf Hf O O Hf O O Hf O O O O O O Hf Hf O Hf O O O O O Hf Hf Hf O O Hf O Hf O O Hf O O O O La Nb Nb La Nb O Nb O O La Nb Nb O O La O O O O O O O La O O O O O O O O O O O La", "tags": "101101000001100010010001011001010111111110001101100101011110111010010001211112222122122111112211122211121112211212122121211121121212222212211222111111111111111111111111111111111111", "positions_angstrom": [[10.278, 7.919, 9.327], [8.428, 9.501, 7.286], [1.371, 2.632, 9.333], [4.403, 3.398, 16.961], [6.46, 1.243, 5.809], [8.535, 7.567, 11.954], [7.334, 5.438, 5.526], [0.918, 10.482, 6.324], [5.293, 10.36, 8.054], [8.407, 6.592, 5.985], [3.147, 2.494, 5.892], [8.297, 6.809, 15.601], [7.223, 7.922, 11.146], [2.041, 4.934, 5.863], [6.105, 4.55, 7.776], [6.341, 0.931, 7.402], [5.092, 10.346, 9.659], [0.314, 2.493, 8.136], [7.405, 8.448, 7.981], [10.107, 2.14, 11.125], [0.814, 1.424, 7.046], [8.409, 8.034, 5.154], [5.873, 8.886, 7.593], [4.614, 5.399, 9.752], [0.693, 5.272, 6.73], [4.77, 9.43, 10.956], [3.797, 10.11, 12.046], [3.574, 0.929, 5.938], [9.287, 2.164, 8.529], [7.289, 3.818, 11.345], [3.861, 0.274, 7.413], [2.086, 4.439, 15.619], [2.281, 0.068, 5.426], [0.508, 9.336, 9.084], [1.921, 5.992, 15.052], [2.015, 5.618, 11.983], [2.147, 0.847, 13.958], [0.432, 6.438, 9.453], [9.164, 1.384, 9.959], [7.751, 8.283, 15.815], [1.919, 4.936, 20.94], [7.872, 6.982, 7.477], [10.147, 10.115, 5.375], [5.003, 0.852, 5.139], [6.256, 9.17, 11.71], [9.819, 5.391, 9.951], [0.218, 3.897, 7.395], [6.504, 2.527, 10.85], [2.207, 1.636, 11.547], [9.927, 5.966, 5.959], [1.153, 6.205, 7.958], [6.253, 6.585, 11.375], [7.592, 0.254, 5.149], [6.208, 8.432, 15.245], [3.555, 4.084, 7.903], [7.622, 1.367, 10.422], [4.249, 7.948, 10.546], [5.397, 2.855, 9.672], [1.18, 2.684, 10.931], [6.264, 4.364, 6.144], [4.677, 6.433, 10.952], [1.782, 9.504, 10.018], [1.48, 6.563, 10.761], [4.898, 4.13, 8.817], [6.558, 0.865, 16.839], [6.743, 2.852, 5.695], [3.355, 4.049, 6.277], [1.396, 4.149, 11.579], [0.94, 9.397, 7.528], [4.732, 4.597, 5.589], [8.635, 9.6, 5.677], [7.433, 8.36, 9.598], [4.539, 9.516, 24.045], [8.202, 0.77, 22.199], [9.822, 7.272, 18.257], [8.161, 1.607, 14.118], [4.555, 7.634, 16.166], [7.308, 0.77, 25.805], [2.01, 9.515, 23.839], [0.768, 2.517, 25.427], [7.308, 7.773, 25.817], [6.083, 4.645, 21.807], [7.308, 4.266, 25.811], [4.865, 4.271, 25.853], [1.112, 6.273, 18.263], [4.865, 7.765, 25.856], [4.544, 2.519, 24.04], [8.951, 7.725, 22.216], [5.184, 9.467, 20.355], [8.638, 4.237, 22.213], [0.315, 0.338, 21.844], [2.47, 4.892, 19.362], [6.013, 2.517, 25.434], [9.787, 9.516, 24.048], [1.522, 1.873, 21.674], [0.145, 2.131, 20.015], [6.959, 2.804, 21.782], [4.866, 0.769, 25.856], [7.259, 6.026, 23.856], [6.012, 9.516, 25.437], [8.543, 9.608, 15.341], [3.352, 7.687, 22.107], [9.767, 4.03, 20.228], [0.763, 6.017, 25.43], [6.508, 10.06, 18.427], [9.293, 0.711, 20.441], [7.679, 9.753, 20.143], [3.425, 7.767, 24.325], [6.008, 6.018, 25.437], [8.158, 2.584, 20.209], [6.295, 7.555, 21.874], [8.672, 7.769, 24.338], [0.926, 3.8, 21.597], [7.258, 9.518, 23.852], [4.339, 5.103, 18.245], [4.542, 6.019, 24.037], [10.12, 4.271, 25.858], [8.733, 0.375, 18.251], [2.061, 7.77, 25.803], [3.304, 9.336, 15.866], [9.788, 6.021, 24.044], [4.709, 6.241, 21.768], [6.646, 9.685, 21.804], [3.186, 0.727, 22.224], [3.428, 4.268, 24.322], [0.984, 6.586, 16.217], [3.226, 4.8, 21.913], [2.015, 2.52, 23.839], [4.974, 8.876, 17.842], [2.062, 4.264, 25.796], [3.7, 8.273, 19.322], [3.43, 0.767, 24.322], [8.676, 4.269, 24.337], [10.121, 0.769, 25.856], [9.791, 2.521, 24.044], [0.767, 9.515, 25.429], [1.092, 1.504, 16.089], [8.678, 0.768, 24.334], [2.061, 0.765, 25.793], [1.79, 7.781, 19.497], [7.825, 6.151, 21.74], [2.012, 6.024, 23.843], [10.119, 7.765, 25.861], [7.264, 2.523, 23.85], [7.696, 8.525, 17.511], [8.023, 5.642, 17.572], [1.713, 10.061, 15.467], [1.659, 2.797, 14.782], [8.897, 5.205, 11.972], [3.905, 1.54, 12.941], [10.294, 9.483, 19.794], [5.943, 2.628, 17.582], [3.225, 6.837, 17.685], [3.2, 3.154, 13.54], [6.816, 0.008, 13.836], [4.071, 0.839, 20.469], [9.683, 9.141, 18.098], [5.423, 1.286, 19.032], [3.376, 6.67, 14.913], [1.208, 10.014, 12.063], [9.897, 10.429, 9.767], [8.293, 5.544, 19.952], [0.982, 9.029, 14.185], [5.895, 3.993, 18.95], [5.591, 1.813, 12.004], [0.097, 3.165, 14.07], [4.758, 0.978, 14.399], [0.88, 8.392, 21.666], [7.514, 3.38, 16.849], [1.352, 5.925, 13.457], [10.284, 4.632, 18.391], [4.688, 6.489, 19.817], [2.882, 10.14, 19.697], [5.736, 1.129, 21.693], [2.973, 2.309, 20.262], [0.58, 9.595, 16.997], [0.639, 5.954, 20.732], [5.612, 6.101, 17.036], [3.625, 5.841, 12.052], [9.011, 1.644, 16.059]]}, "structure_after_r2SCAN": {"cell_angstrom": [10.5, 10.5, 31.0], "elements": "O O O O Si O O Si Si Si O O Si O O O O Si Si O O O O O Si Si O Si O O O O O Si Si Si O Si Si Si Si O O O O O O Si O O O O O O O O O O Si Si Si O O Si O O Si O O O Si O O O O O Hf O O Hf O O O O Hf O O O O O O O Hf O Hf O Hf O O Hf O O Hf Hf Hf Hf O Hf Hf O O Hf O O Hf O O O O O O Hf Hf O Hf O O O O O Hf Hf Hf O O Hf O Hf O O Hf O O O O La Nb Nb La Nb O Nb O O La Nb Nb O O La O O O O O O O La O O O O O O O O O O O La", "tags": "101101000001100010010001011001010111111110001101100101011110111010010001211112222122122111112211122211121112211212122121211121121212222212211222111111111111111111111111111111111111", "positions_angstrom": [[10.311, 7.92, 9.356], [8.428, 9.501, 7.286], [1.362, 2.635, 9.341], [4.741, 3.403, 16.872], [6.46, 1.243, 5.809], [8.57, 7.542, 11.924], [7.334, 5.438, 5.526], [0.918, 10.482, 6.324], [5.293, 10.36, 8.054], [8.407, 6.592, 5.985], [3.147, 2.494, 5.892], [8.633, 6.836, 15.486], [7.249, 7.921, 11.142], [2.041, 4.934, 5.863], [6.105, 4.55, 7.776], [6.341, 0.931, 7.402], [5.112, 10.342, 9.662], [0.314, 2.493, 8.136], [7.405, 8.448, 7.981], [10.09, 2.146, 11.124], [0.814, 1.424, 7.046], [8.409, 8.034, 5.154], [5.873, 8.886, 7.593], [4.64, 5.419, 9.722], [0.693, 5.272, 6.73], [4.82, 9.424, 10.964], [3.85, 10.109, 12.055], [3.574, 0.929, 5.938], [9.287, 2.164, 8.529], [7.289, 3.798, 11.286], [3.861, 0.274, 7.413], [2.333, 4.44, 15.645], [2.281, 0.068, 5.426], [0.53, 9.338, 9.089], [2.16, 5.983, 15.038], [2.059, 5.576, 11.987], [2.178, 0.847, 13.929], [0.458, 6.434, 9.458], [9.171, 1.374, 9.951], [8.053, 8.304, 15.646], [2.245, 4.924, 20.887], [7.872, 6.982, 7.477], [10.147, 10.115, 5.375], [5.003, 0.852, 5.139], [6.296, 9.167, 11.727], [9.845, 5.38, 9.925], [0.218, 3.897, 7.395], [6.515, 2.5, 10.807], [2.206, 1.625, 11.544], [9.927, 5.966, 5.959], [1.153, 6.205, 7.958], [6.284, 6.581, 11.37], [7.592, 0.254, 5.149], [6.474, 8.383, 15.155], [3.555, 4.084, 7.903], [7.623, 1.336, 10.392], [4.276, 7.946, 10.57], [5.379, 2.84, 9.658], [1.164, 2.667, 10.939], [6.264, 4.364, 6.144], [4.711, 6.425, 10.943], [1.816, 9.502, 10.007], [1.502, 6.534, 10.778], [4.898, 4.13, 8.817], [6.812, 0.83, 16.721], [6.743, 2.852, 5.695], [3.355, 4.049, 6.277], [1.368, 4.13, 11.607], [0.94, 9.397, 7.528], [4.732, 4.597, 5.589], [8.635, 9.6, 5.677], [7.444, 8.369, 9.596], [4.874, 9.488, 23.964], [8.532, 0.731, 22.115], [10.119, 7.263, 18.271], [8.14, 1.693, 14.045], [4.843, 7.586, 16.108], [7.643, 0.742, 25.724], [2.345, 9.486, 23.758], [1.103, 2.488, 25.346], [7.643, 7.744, 25.736], [6.411, 4.61, 21.752], [7.643, 4.237, 25.73], [5.2, 4.242, 25.772], [1.435, 6.28, 18.237], [5.2, 7.736, 25.775], [4.878, 2.49, 23.959], [9.291, 7.698, 22.135], [5.515, 9.442, 20.297], [8.964, 4.211, 22.132], [0.646, 0.351, 21.79], [2.79, 4.883, 19.312], [6.348, 2.489, 25.353], [10.122, 9.488, 23.967], [1.864, 1.862, 21.599], [0.49, 2.111, 19.942], [7.287, 2.779, 21.703], [5.201, 0.741, 25.775], [7.594, 5.997, 23.775], [6.347, 9.488, 25.356], [8.753, 9.648, 15.085], [3.692, 7.657, 22.023], [10.09, 3.997, 20.146], [1.098, 5.989, 25.349], [6.827, 10.035, 18.336], [9.629, 0.702, 20.366], [8.016, 9.7, 20.046], [3.76, 7.738, 24.244], [6.342, 5.989, 25.356], [8.493, 2.555, 20.135], [6.633, 7.521, 21.792], [9.007, 7.74, 24.257], [1.247, 3.784, 21.516], [7.593, 9.49, 23.771], [4.662, 5.066, 18.182], [4.877, 5.99, 23.956], [10.455, 4.242, 25.777], [9.033, 0.37, 18.172], [2.396, 7.742, 25.722], [3.624, 9.322, 15.851], [10.123, 5.992, 23.963], [5.05, 6.204, 21.693], [6.991, 9.653, 21.715], [3.512, 0.694, 22.138], [3.763, 4.24, 24.241], [1.256, 6.599, 16.217], [3.556, 4.765, 21.854], [2.35, 2.491, 23.758], [5.322, 8.823, 17.778], [2.396, 4.235, 25.715], [4.044, 8.252, 19.267], [3.765, 0.739, 24.241], [9.011, 4.241, 24.256], [10.456, 0.74, 25.775], [10.126, 2.492, 23.963], [1.102, 9.486, 25.348], [1.428, 1.47, 16.18], [9.013, 0.74, 24.253], [2.396, 0.736, 25.712], [2.126, 7.793, 19.446], [8.162, 6.125, 21.655], [2.347, 5.995, 23.762], [10.454, 7.737, 25.78], [7.598, 2.494, 23.769], [8.044, 8.563, 17.347], [8.37, 5.652, 17.464], [2.026, 10.029, 15.442], [1.827, 2.787, 14.877], [8.889, 5.186, 11.922], [3.913, 1.591, 12.879], [10.639, 9.496, 19.734], [6.258, 2.603, 17.515], [3.543, 6.811, 17.637], [3.21, 3.197, 13.474], [6.782, 0.095, 13.873], [4.407, 0.819, 20.388], [9.972, 9.124, 18.06], [5.792, 1.254, 18.965], [3.622, 6.645, 14.864], [1.306, 9.921, 12.083], [9.92, 10.431, 9.754], [8.59, 5.505, 19.866], [1.34, 8.916, 14.197], [6.162, 3.929, 18.925], [5.615, 1.794, 11.977], [0.182, 3.114, 14.318], [4.71, 1.083, 14.395], [1.211, 8.384, 21.602], [7.852, 3.35, 16.838], [1.496, 5.897, 13.492], [10.615, 4.628, 18.342], [5.026, 6.452, 19.75], [3.242, 10.143, 19.554], [6.073, 1.098, 21.617], [3.332, 2.302, 20.192], [0.814, 9.526, 16.888], [0.981, 5.96, 20.69], [5.933, 6.072, 16.976], [3.672, 5.779, 12.021], [9.231, 1.58, 15.886]]}, "run_times": ["melt and quench of 2 cells with the learned potential PET-MAD, 64 runs (180 atoms): 2,250 to 5,180 s each on 4 vCPUs (AMD EPYC, Intel Xeon).", "r²SCAN relaxation, 128 runs (180 atoms): 137 to 967 s each on 16 vCPUs (AMD EPYC, Intel Xeon).", "HSE06 single point, 4 runs (180 atoms): 591 to 1,078 s each on 16 vCPUs (AMD EPYC, Intel Xeon)."]}